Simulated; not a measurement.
{"formula": "EuNi2", "space_group": "Fd-3m", "property": "Bader charges", "method": {"name": "r²SCAN, with Bader's analysis of the density", "program": "our DFT code", "known_error": "In our tests on over 100 crystals, our DFT code's and VASP's mean charges of an element differed by 0.01 e in the median, and by about 0.3 e at most, in perchlorates, where our DFT code's match a calculation with all the electrons."}, "notes": ["A Bader charge is not an oxidation state: in a salt it's usually smaller, and in an alloy it also counts how the atoms share the space.", "Our own script averages the atoms' charges, and gives any maximum of the density on a bond between two like atoms of a non-metal or metalloid to those atoms.", "Electrons between the atoms, as in an electride, count as an atom's unless the density has a maximum there.", "The remaining notes are on the crystal's structure and ground state.", "r²SCAN puts Eu's filled 4f levels too high, which narrows the gap of a compound of divalent Eu or closes it, and its volume can be 5% too small.", "r²SCAN can choose the wrong magnetic order in a metal."], "structure": {"origin_choice": 2, "cell": {"a": 7.216}, "sites": [["Eu", "8a", 0.125, 0.125, 0.125], ["Ni", "16d", 0.5, 0.5, 0.5]], "relaxed_in": "r²SCAN", "starting_structure": "a calculated one from the Open Quantum Materials Database"}, "values": {"mean_charges_e": {"Eu": 1.08, "Ni": -0.54}, "mean_basin_volumes_Å3": {"Eu": 17.1, "Ni": 14.9}}, "ground_state": {"method": "r²SCAN", "program": "our DFT code", "energy_above_hull_meV_per_atom": 0, "magnetic_order": "ferrimagnetic"}, "run_times": {"this_property": ["Our DFT code, r²SCAN single point with Bader charges (6 atoms, 1,024 k-points, spin-polarised): 50 s on 4 vCPUs (Intel Xeon)."]}}